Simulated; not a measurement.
{"formula": "HfZn2Sn", "space_group": "P4/mmm", "property": "Bader charges", "method": {"name": "r²SCAN, with Bader's analysis of the density", "program": "our DFT code", "known_error": "In our tests on over 100 crystals, our DFT code's and VASP's mean charges of an element differed by 0.01 e in the median, and by about 0.3 e at most, in perchlorates, where our DFT code's match a calculation with all the electrons."}, "notes": ["A Bader charge is not an oxidation state: in a salt it's usually smaller, and in an alloy it also counts how the atoms share the space.", "Our own script averages the atoms' charges, and gives any maximum of the density on a bond between two like atoms of a non-metal or metalloid to those atoms.", "Electrons between the atoms, as in an electride, count as an atom's unless the density has a maximum there.", "The values leave out spin–orbit coupling.", "The remaining notes are on the crystal's structure and ground state.", "r²SCAN puts grey tin, the reference for Sn, about 0.1 eV per atom too far below white tin, the metal (against the real difference in Mehl et al., arXiv:2010.07168). So a metal's formation energy can be about 0.1 eV too high for each Sn atom, as our fit to measured intermetallics also finds, with a wide scatter. That changes its energy above the hull only where elemental Sn is a competing phase."], "structure": {"cell": {"a": 4.155, "c": 4.122}, "sites": [["Hf", "1a", 0, 0, 0], ["Zn", "2e", 0, 0.5, 0.5], ["Sn", "1c", 0.5, 0.5, 0]], "relaxed_in": "r²SCAN", "starting_structure": "a calculated one from the Alexandria database"}, "values": {"mean_charges_e": {"Hf": 1.26, "Zn": -0.33, "Sn": -0.6}, "mean_basin_volumes_Å3": {"Hf": 15.6, "Zn": 16.3, "Sn": 22.9}}, "ground_state": {"method": "r²SCAN", "program": "our DFT code", "energy_above_hull_meV_per_atom": 13, "magnetic_order": "none"}, "run_times": {"this_property": ["Our DFT code, r²SCAN single point with Bader charges (4 atoms, 2,816 k-points): 21 s on 4 vCPUs (AMD EPYC)."]}}